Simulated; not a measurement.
{"capacitor": "A film of polar (Pca2₁) HfO₂ (111), 6 cation planes thick, at the polar bulk's lattice, between Co(0001) electrodes", "model": "It's a periodic stack at 0 K, which starts as one domain with abrupt, coherent interfaces, though the search may move their outermost anions. One slab of the electrode joins the film's top to the next image's bottom, which shorts the capacitor. The cell's area is 44.9 Å², each plane has 4 of the film's cations, and the electrodes are strained onto it. Unless a change is named, the film starts stoichiometric, with each face ending in a whole plane of O, one for each outermost cation. Its polar axis is at about 55° to its normal. Polarisation is counted from the cubic fluorite's, with every O kept between its two planes of cations.", "method": "Plane-wave PAW DFT in VASP 6.6.1 at 520 eV, with 4 irreducible k-points, Gaussian smearing of 0.15 eV and collinear spin. For each face the learned potential PET-MAD proposed structures, from a basin-hopping search of the registry and the outermost atoms' places, at one orientation of the electrode. Where it found several low ones, they were ranked by three DFT steps each, in a film of 4 cation planes whose middle was held as in the bulk. The whole stack's atoms and its third cell vector were then relaxed in r²SCAN+rVV10, with PET-MAD proposing the steps. Every other method is a single point on that structure. A barrier is the distance from the Fermi level to the film's band edge, extrapolated to its outermost cations along the straight line of the electrostatic potential at its middle's atoms, whose slope is the field. In a polar (001) fluorite that line is fitted with a tail from each face, which falls to 31% a plane, so its field is the one that the middle would have without the faces' distortions. r²SCAN+rVV10's edges are those of a crystal that repeats the film's middle, on a Γ-centred mesh and without spin–orbit coupling. Each other method's edges are those, moved by its difference from r²SCAN+rVV10 in the bulk. r²SCAN+rVV10, PBEsol, LDA and RPBE, whose gaps are too small, are each self-consistent in the whole stack. The values with HSE06's edges keep r²SCAN+rVV10's potential and Fermi level in the stack. The polarisation is the Berry phase of the crystal that repeats the middle, and the displacement field adds the electrons' response to the film's field, by PBEsol's optical permittivity. A layer's offset is null where it lacks a fifth or more of the bulk's anions. A contact is a pair within 1.2 times the sum of its covalent radii, and isn't a bond where anions lie between two metals.", "known_errors": "These ideal interfaces miss our marks against measured ones, which are rough, oxidised and full of defects. Our 52 barriers with HSE06's edges are a mean of 0.6 eV (28%) off, counting three that we couldn't calculate as wholly wrong, and their changes between electrodes 0.47 eV (94%), with 71% of signs right. In GaN the Fermi level always came out too near the valence band, by up to 1.2 eV. In our own tests, HSE06 in the whole stack differed from its edges alone by a mean of 0.15 eV, and by up to 0.7 (25%). An electrode twice as thick moved two stacks' barriers by up to 0.07 eV (3%), and Quantum ESPRESSO matched VASP's PBEsol barriers to a mean of 0.01 eV (under 1%). The barriers' changes on switching also miss our mark. Eight are a mean of 0.7 eV (130%) from measured ones, which is worse than guessing no change. SrRuO₃'s screening length on BaTiO₃ is 2.1 and 3.4 times two measured ones. An electrode twice as thick moved two stacks' changes by 0.05 eV (14 and 10%). Faces of nearly the same energy can have very different barriers, and the search can miss a lower one. Between HfO₂, Hf₀.₅Zr₀.₅O₂ and ZrO₂ on one electrode, beyond the usual shift between those films, 30% of the barriers differed by over 0.25 eV (14% of their mean), and the worst by 2.5 eV, which can reverse the change on switching. So such a difference may come from the face that was found, and not from the film or electrode.", "numerical_checks": "The relaxation took 9 DFT points, and left a largest force of 0.026 eV/Å. A finer k-mesh moves PBEsol's barriers by up to 0.007 eV (0.2% of its gap), and the voltage across the film from 0.095 to 0.097 V (by 3%).", "doubts": ["Some of these results are doubtful; see the notes after them."], "the_film's_bulk": {"lattice": "stress-free", "atoms_in_its_cell": 12, "that_cell's_r²SCAN+rVV10_edges_A": [5.221, 5.012, 5.035], "angles_deg": [90.0, 90.0, 90.0], "gaps_eV": {"r²SCAN+rVV10": 4.95, "PBEsol": 4.36, "LDA": 4.28, "RPBE": 4.54, "TASK": 5.82, "HSE06": 6.12}, "the_polar_phase's_r²SCAN+rVV10_polarisation_across_the_film_uC_per_cm2": 32.0, "its_PBEsol_optical_permittivity": 5.09}, "the_electrodes": {"crystal": "hcp Co", "face": "Co(0001)", "r²SCAN+rVV10_bulk_a_b_c_A": [2.466, 2.466, 4.002], "principal_strains_to_fit_the_film_percent": [-1.4, -4.0], "atomic_planes": 6, "atoms_in_its_first_plane": {"Co": 9}}, "on_switching": {"about": "The downward state is the upward one inverted. Each polarity has its own lowest interfaces, so these include any change in their bonding or registry, which a real electrode may not follow. The effective screening length is ε₀ times the barrier's change over the displacement field's, and is negative where that bonding outweighs the imperfect screening.", "either_electrode": {"electron_barrier_with_the_polarisation_pointing_away_less_towards_it_eV": {"r²SCAN+rVV10": -0.13, "PBEsol": -0.09, "LDA": -0.08, "RPBE": -0.11, "the_methods_agree_in_sign": "yes", "PBEsol_on_a_finer_k-mesh": -0.1}, "r²SCAN+rVV10_effective_screening_length_A": -0.017}}, "polarised_upwards": {"outcome": "It stays polar, with 105% of the bulk's polarisation across its middle.", "between_the_outermost_cation_planes_A": 14.66, "barriers_at_the_bottom_and_top_eV": {"HSE06's edges on r²SCAN+rVV10's line-up": {"for_electrons": [2.33, 2.47], "for_holes": [3.79, 3.66]}, "r²SCAN+rVV10": {"for_electrons": [1.91, 2.04], "for_holes": [3.05, 2.92]}, "PBEsol": {"for_electrons": [1.71, 1.81], "for_holes": [2.66, 2.57]}, "LDA": {"for_electrons": [1.65, 1.73], "for_holes": [2.64, 2.56]}, "RPBE": {"for_electrons": [1.82, 1.93], "for_holes": [2.74, 2.63]}, "PBEsol_on_a_finer_k-mesh": {"for_electrons": [1.7, 1.8], "for_holes": [2.67, 2.57]}}, "upward_field_in_the_film_MV_per_cm": {"r²SCAN+rVV10": 0.9, "PBEsol": 0.6, "LDA": 0.6, "RPBE": 0.7}, "r²SCAN+rVV10_in_the_middle": {"upward_polarisation_of_its_structure_at_no_field_uC_per_cm2": 33.4, "upward_displacement_field_uC_per_cm2": 33.8, "strain_across_the_film_percent": -0.1}, "r²SCAN+rVV10_cation_planes_from_the_bottom": {"height_A": [0.0, 2.93, 5.87, 8.8, 11.74, 14.66], "cations'_offset_above_their_layer's_anions_A": [0.16, 0.17, 0.18, 0.17, 0.18, 0.23], "that_offset_in_the_bulk_A": [0.17, 0.17, 0.17, 0.17, 0.17, 0.17], "states_at_the_Fermi_level_per_eV_and_cation": [0.039, 0.0021, 0.00013, 0.00025, 0.0043, 0.086], "nearest_phase_of_each_layer": ["polar upwards", "polar upwards", "polar upwards", "polar upwards", "polar upwards", "polar upwards, but distorted"], "cations'_mean_Bader_charge_e": [2.57, 2.66, 2.66, 2.66, 2.66, 2.52]}, "r²SCAN+rVV10_interfaces": {"bottom": {"outermost_cations_to_the_electrode's_first_plane_A": 2.79, "that_plane's_buckling_A": 0.44, "outermost_non-metals'_heights_beyond_those_cations_A": {"O": [0.53, 0.75, 0.84, 1.27]}, "contacts_from_the_film_to_the_electrode": [{"pair": "O–Co", "per_nm2": 13.4, "shortest_and_mean_A": [1.97, 2.09]}, {"pair": "Hf–Co", "per_nm2": 29.0, "shortest_and_mean_A": [2.91, 3.18]}], "Bader_charge_of_the_electrode's_nearer_half_e_per_nm2": 1.54, "outermost_non-metals'_mean_Bader_charges_e": {"O": -1.28}, "mean_moment_in_the_electrode's_first_plane_muB": 1.8, "search": "PET-MAD relaxed 192 structures, and DFT tried 4. In J/m² over the chosen one they had 0.04, 0.08, 0.00, 0.09 in r²SCAN+rVV10, roughly, and -0.17, -0.13, 0.00, 0.21 on PET-MAD."}, "top": {"outermost_cations_to_the_electrode's_first_plane_A": 2.68, "that_plane's_buckling_A": 0.39, "outermost_non-metals'_heights_beyond_those_cations_A": {"O": [-0.21, 0.55, 0.64, 0.91]}, "contacts_from_the_film_to_the_electrode": [{"pair": "O–Co", "per_nm2": 8.9, "shortest_and_mean_A": [1.95, 2.05]}, {"pair": "Hf–Co", "per_nm2": 35.7, "shortest_and_mean_A": [2.71, 3.19]}], "Bader_charge_of_the_electrode's_nearer_half_e_per_nm2": -0.53, "outermost_non-metals'_mean_Bader_charges_e": {"O": -1.3}, "mean_moment_in_the_electrode's_first_plane_muB": 1.78, "search": "PET-MAD relaxed 192 structures, and DFT tried 4. In J/m² over the chosen one they had 0.02, 0.00, 0.01, 0.01 in r²SCAN+rVV10, roughly, and -0.01, 0.00, 0.00, 0.01 on PET-MAD."}}, "r²SCAN+rVV10_structure": {"formula": "O48Hf24Co54", "cell_A": [[-3.471, 6.199, 0.0], [-7.237, 0.0, 0.0], [1.541, 0.709, 30.279]], "only_these_atoms_are_printed": "those from 0.7 Å inside the outermost cations' planes to 3.7 Å outside", "atoms_x_y_z_A": "Co -10.09 5.60 -2.97; Co -8.87 3.57 -2.95; Co -7.66 5.63 -2.86; Co -2.93 1.47 -2.85; Co -6.47 3.52 -2.77; Co -7.79 1.44 -2.75; Co -5.26 5.58 -2.73; Co -4.02 3.56 -2.70; Co -5.34 1.46 -2.53; O -7.75 4.39 -1.27; O -1.03 1.59 -0.84; O -3.26 4.19 -0.75; O -5.52 1.21 -0.53; O -5.43 5.30 -0.25; Hf -10.69 6.19 -0.15; Hf -3.76 0.02 -0.04; Hf -5.06 3.21 0.02; Hf -8.82 3.24 0.16; O -3.34 1.99 0.53; O -4.92 5.50 14.05; O -8.47 3.53 14.45; Hf -6.58 4.29 14.51; Hf -3.12 4.25 14.59; Hf -0.95 1.30 14.69; Hf -4.79 1.36 14.84; O -6.48 0.03 15.21; O -2.82 1.75 15.30; O -4.89 3.47 15.57; Co -9.70 5.67 17.16; Co -2.57 1.49 17.21; Co -6.13 3.52 17.25; Co -8.54 3.58 17.30; Co -7.27 5.61 17.32; Co -3.75 3.56 17.38; Co -4.89 5.66 17.44; Co -7.38 1.52 17.44; Co -4.98 1.44 17.55"}}, "notes_on_the_results": {"doubts": ["In this stack, the top electrode's plane 1, counted from the film, slid over the next by 1.4 Å, out of its crystal's stacking."]}, "run_times": ["r²SCAN+rVV10 relaxation of the film's bulk crystal in VASP (12 atoms): 676 s on 32 vCPUs (AMD EPYC).", "r²SCAN+rVV10, PBEsol, LDA, RPBE, TASK band edges of the film's bulk crystal in VASP (12 atoms): 71 s on 32 vCPUs (AMD EPYC).", "HSE06 band edges of the film's bulk crystal in VASP (12 atoms): 1,942 s on 32 vCPUs (AMD EPYC).", "r²SCAN+rVV10 Berry phases and PBEsol optical permittivity of the film's bulk crystal in VASP (12 atoms): 841 s on 32 vCPUs (AMD EPYC).", "r²SCAN+rVV10 relaxation of an electrode's bulk crystal in VASP (2 atoms): 324 s on 16 vCPUs (AMD EPYC).", "search for an interface's structure with the learned potential PET-MAD, 2 runs (90 atoms): 468 to 520 s each on 32 vCPUs (Intel Xeon).", "first relaxation of a capacitor with the learned potential PET-MAD, 8 runs (102 to 126 atoms): 19 to 64 s each on 8 vCPUs (AMD EPYC, Intel Xeon).", "r²SCAN+rVV10 relaxation of a capacitor in VASP, with steps from PET-MAD, 8 runs (102 to 126 atoms): 4,757 to 20,507 s each on 32 vCPUs (AMD EPYC, Intel Xeon).", "r²SCAN+rVV10 single point of a capacitor in VASP, with Bader charges by critic2 (126 atoms): 5,117 s on 32 vCPUs (AMD EPYC).", "PBEsol, LDA, RPBE single points of a capacitor in VASP (126 atoms): 4,558 s on 32 vCPUs (AMD EPYC).", "PBEsol single point of a capacitor in VASP (126 atoms): 3,274 s on 32 vCPUs (AMD EPYC).", "single points of a capacitor in VASP, with no result: 4,816 s on 32 vCPUs (AMD EPYC).", "r²SCAN+rVV10 band edges and Berry phase of a crystal that repeats the film's middle in VASP (12 atoms): 81 s on 32 vCPUs (AMD EPYC)."]}